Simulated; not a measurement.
{"formula": "Sr3IrO6", "space_group": "R-3", "property": "barrier to an ion's migration", "of": {"ion": "O", "charge": -2, "mechanism": "vacancy", "path": "the easiest"}, "method": {"name": "r²SCAN in a supercell, on paths from nudged elastic bands in the learned potential PET-OMat", "program": "The DFT code, with UPET 0.3.1 and ASE 3.30 for the paths", "known_error": ""}, "notes": ["The barrier is the least energy, above the lowest form of one isolated vacancy, at which the hops that were found join into an endless path. The energy to make the vacancy, its binding to other defects, and zero-point motion are left out.", "The supercell has 60 atoms and repeats every 9.8 Å, with the crystal's lattice held. The vacancy is made by removing O²⁻, against a uniform background charge, so no polaron goes with it.", "The potential's own figures and the hops' lengths come from structures that the learned potential PET-OMat relaxed and DFT didn't. The potential was trained on PBE, and has no notion of charge.", "An element's sites are numbered in the order in which the structure lists them.", "The search follows a limited number of forms and hops, and can miss a lower path.", "Fixed settings of the search for hops, unless a run says otherwise: BFGS relaxes the defect's forms to 0.015 eV/Å or for 150 steps, whichever comes first. Each hop is first relaxed halfway along, in up to 5 of the roomiest ways past the atoms in between. Only hops that may bear on a barrier, and a few more, get a band, by one of those ways. Another way gets one only if its middle lies below that band's top, so a lower way can be missed. A band starts with 5 to 9 images between its ends, and has springs of 1 eV/Å² and the improved tangent. FIRE moves it to 0.3 eV/Å or for 25 steps, and then, with its top image climbing and looser limits for the others, to 0.04 eV/Å or for 80 steps. A band that passes a resting place is split there. A top image that hasn't settled is then moved on its own, by BFGS. A hop is given up if its ends relax to other places, if over 0.12 eV/Å is left on its top image, or if an atom jumps over 2.2 Å between images. In a larger cell BFGS relaxes each form and saddle to 0.01 eV/Å or for 110 steps, with a saddle kept from moving along its unstable mode, or along its band if none is found. It counts as lost there if its fastest atom's distance to one of its 4 nearest neighbours changes by over 0.3 Å. Any band still running 120 minutes into the search is stopped, and so is any relaxation at 180 minutes.", "Fixed settings of the denser bands in PET-OMat: up to 12 hops that still have no saddle, and may decide the easiest path or the barrier that was asked for, get such bands from two starts, and keep the lower. Those have 7 to 35 images between their ends, whatever number the run has set, and springs of 5 eV/Å². FIRE moves them whole for up to 250 steps, and only then do their top images climb, by BFGS. They are given up 220 minutes into the search, and in this potential the search's other two limits on time are 180 minutes longer than usual.", "Fixed settings of DFT's correction of a hop: it takes up to 10 quasi-Newton steps, which start from the potential's force constants and move no atom over 0.2 Å. They end once the next is predicted to change the energy by under 0.02 eV, or 0.06 after the last that is allowed, and that change is added. A saddle whose first forces reach 0.15 eV/Å (rms) is also tested by a step off it, if any step is left.", "The values leave out spin–orbit coupling.", "The remaining notes are on the crystal's structure and ground state.", "With spin–orbit coupling a gap in r²SCAN is usually too narrow, so it needn't be nearer the real one than the gap without.", "The magnetic orders were compared without spin–orbit coupling, which is strong on Ir, and can change which is lowest.", "r²SCAN can choose the wrong magnetic order, or give one to a crystal that really has none."], "caution": "Some of these results are doubtful; see the notes after them.", "values": {"barrier_eV": 1.97, "path_crosses_the_crystal": "in all three directions", "hops_calculated_in_DFT": [{"between": "O2 and O2", "length_Å": 3.37, "saddle_above_the_lowest_form_eV": 1.97}, {"between": "O2 and O1", "length_Å": 3.48, "saddle_above_the_lowest_form_eV": 2.33}, {"between": "O2 and the split form on O1/O1", "atoms_move_in_step": false, "atoms_move_by_Å": [3.48, 1.61], "saddle_above_the_lowest_form_eV": 2.33}, {"between": "O2 and the split form on O1/O1", "atoms_move_by_Å": [3.48, 1.4], "saddle_above_the_lowest_form_eV": 2.33}, {"between": "O2 and O1", "length_Å": 3.54, "saddle_above_the_lowest_form_eV": 2.5}, {"between": "O2 and the split form on O1/O1", "atoms_move_in_step": false, "atoms_move_by_Å": [3.54, 1.4], "saddle_above_the_lowest_form_eV": 2.5}, {"between": "O2 and the split form on O1/O1", "atoms_move_in_step": false, "atoms_move_by_Å": [3.54, 1.61], "saddle_above_the_lowest_form_eV": 2.5}, {"between": "O2 and the split form on O1/O1", "atoms_move_by_Å": [3.86, 1.61], "saddle_above_the_lowest_form_eV": 2.6}], "energy_above_the_lowest_form_eV": {"O2": 0.0, "O1": 0.57, "the split form on O1/O1": 0.75}, "neighbours_of_the_moving_ion": {"at_the_limiting_saddle": "2 Sr at 2.27 to 2.30 Å, 2 more Sr at 2.69 to 2.83 Å and 1 Ir at 3.17 Å", "nearest_other_atom_there": "O at 2.87 Å", "nearest_Sr_there_had_they_not_moved": "2.06 to 2.21 Å", "nearest_Sr_when_it_is_on_its_lattice_site": "3 at 2.45 to 2.57 Å"}, "by_the_learned_potential_alone": {"barrier_without_size_correction_eV": 1.92, "energies_along_the_limiting_hop_without_size_correction_eV": [0.01, 0.43, 1.3, 1.78, 1.92, 1.64, 0.81, 0.2, 0.01], "limiting_hop_bows_by_Å": 0.9}}, "structure": {"cell": {"a": 9.841, "c": 11.389}, "sites": [["Sr", "18f", 0.0409, 0.27, 0.2039], ["Ir", "3a", 0, 0, 0], ["Ir", "3b", 0, 0, 0.5], ["O", "18f", 0.0261, 0.1724, 0.9014], ["O", "18f", 0.0255, 0.1768, 0.4059]], "relaxed_in": "r²SCAN", "starting_structure": "a calculated one from the Alexandria database"}, "ground_state": {"method": "r²SCAN", "program": "dft", "energy_above_hull_meV_per_atom": 38, "magnetic_order": "ferrimagnetic"}, "notes_on_the_results": {"notes": ["As the potential relaxes it in this supercell, without DFT, the vacancy is lowest at O2. It is 0.31 eV higher when split, with one O between two empty sites, O1 and O1, that lie 2.75 Å apart (that O has 1 Ir at 1.89 Å and 4 Sr at 2.72 to 2.96 Å); and 0.41 eV higher at O1.", "The path also needs 1 other kind of hop, with a lower saddle, which this calculation left to the potential. The path that was followed crosses the crystal in the ab plane. With other hops, which only the potential followed here and puts no higher than the limiting one, a path crosses the crystal in all three directions.", "The barrier isn't corrected for the strain between the defect and its periodic copies, which is often worth 0.1 eV. The potential's correction, from a cell of 180 atoms (15.1 Å), wasn't applied, since the potential misses r²SCAN's energy for a form or saddle here by over 0.2 eV. With the larger cell's energies, the potential's own barrier would go from 1.92 to 2.02 eV. No elastic band was run there, and its forms and saddles were only relaxed again, so one of them may have turned into another.", "The supercell's net moment is 0.0 μB with the vacancy at rest, and 0.0 at the saddle. Each was started from one pattern of spins, and other states of the spins or orbitals, which weren't searched, could shift the barrier.", "On the potential's vacancy and saddle, r²SCAN found forces of 0.37 eV/Å (rms). Relaxing them in r²SCAN moved atoms by up to 0.19 Å. That took 2 steps for the vacancy and 2 steps for the saddle.", "Of 40 candidate hops, the potential has a finished band for 28. The search dropped 1 of the 40 beforehand, for lying over about 8 eV halfway or for sliding to another resting place. With no correction for the cell's size, it has the limiting hop's top at 1.92 eV. The lowest hops that this calculation left to the potential are one from O2 to O2, of 2.82 Å in the ab plane, with its top at 0.39 eV; one from O2 to O2, of 2.69 Å, at 0.43 eV; one from O1 to the split form on O1/O1, of 1.40 Å, at 0.43 eV. Those with no finished band include one from O1 to the split form on O1/O1, in which 2 atoms move, by 3.37 and 1.61 Å, whose roughly relaxed middle lies at 2.54 eV.", "Joining hops into one network in all three directions takes 1.97 eV, by a calculation that rests partly on structures which only the potential relaxed.", "To the potential this lattice is squeezed, with a mean pressure of 2.9 GPa, which can shift its own values. PET-OMat takes no spins as input, and learned mostly from parallel ones.", "In the supercell the potential has 1.92 eV for the saddle that limits its own easiest path, and on the same structures, with no atom moved, a second potential, MACE-MPA-0, has 1.75 eV.", "The remaining notes are on the crystal's structure and ground state.", "The crystal lies 38 meV per atom above another structure of this formula, one built by analogy with a form of Sr₃WO₆, in space group P1.", "Its opposed Ir moments are equal, as in an antiferromagnet, and it counts as ferrimagnetic only because no symmetry relates their sites.", "Without a U, the gap in r²SCAN of a compound with moments on an open d shell can be several times too narrow."]}, "run_times": {"this_property": ["The learned potential PET-OMat, relaxations and nudged elastic bands for a vacancy's hops, then single points of the smaller cell in MACE-MPA-0 (59 atoms, at least 28 paths, minima and saddles relaxed again with 179 atoms): 43 min on 16 vCPUs (Intel Xeon).", "The learned potential PET-OMat, finite-difference Hessian to precondition DFT's steps, 11 runs (59 atoms): 22 to 47 s each on 4 vCPUs, summing to 5.8 min.", "r²SCAN single point, 63 runs (59 atoms, 9 k-points, spin-polarised, charged cell): 27 to 47 s each on 16 vCPUs, summing to 36 min.", "Together these used 22 vCPU-hours."]}}